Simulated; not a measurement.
{"formula": "U3O7F", "space_group": "Amm2", "property": "orbital make-up of the electronic states", "method": {"name": "r²SCAN+U (U = 1 eV on uranium), with Löwdin's projections of the states", "program": "dft", "known_error": "We haven't tested it with a U on an f shell, and without a U another choice of orbitals often changes a share by 10 to 60% of itself, and typically moves a centre by 0.1 eV, or by 0.3 for an early metal's d and 0.7 for a metal's p."}, "notes": ["The DFT code projects the states on free atoms' orbitals, made orthogonal by Löwdin's method, and our own script averages over energy, so counts and shares are approximate.", "A shell's centre is the mean energy of the middle 80% of its filled states, over all its element's atoms, and its marks are the means around their 10% and 90% points. Its count includes its share of the bonds, so a formally empty shell has one too.", "What a shell has below the lowest energy that is counted, as in the 2s bands of N, O and F, is left out, so its count can be short.", "Energies are from the valence-band top, and states are counted down to −12 eV. A shell may have gaps between its marks, so its centre is a mean and needn't be a level. Weight in a distant band can pull a mark far out, and the centre too.", "The U lowers the filled states of the shell that it acts on and raises the empty ones, so these figures depend on its size.", "In reality the 5f states of U are much changed by spin–orbit coupling and by correlation, which are left out, so their figures are only a rough guide.", "The shares of the highest filled and the lowest empty state are means over any states that are degenerate with them. Those within 0.3 eV can differ, since a flatter band nearby can outweigh that state.", "The rest of the states lies in shells that aren't named, such as most elements' outer s, or in no orbital, as between the atoms. Most metals' empty p shells aren't projected on, so their neighbours' counts and shares take in part of that weight.", "The d shell of U is wide enough to take in part of the neighbours' states, so its weight in the filled states can be too high.", "The remaining notes are on the crystal's structure and ground state.", "The ground state's moments on uranium are the spins alone, without the orbital moments that spin–orbit coupling brings. The real moments on uranium, and their order, may be quite different, or they may vanish.", "In our tests on UO₂, CeO₂ and CeF₃, the gap in r²SCAN+U was about 1 to 3 eV too narrow (against the measured gaps in Chen and Kaltsoyannis, J. Phys. Chem. C 126, 11426, 2022; Lukens et al., Chemical Science, 2023; and Itoh et al., Journal of Luminescence, 2009).", "With spin–orbit coupling a gap in r²SCAN+U is usually too narrow, so it needn't be nearer the real one than the gap without.", "r²SCAN+U can choose the wrong magnetic order, or give one to a crystal that really has none."], "caution": "The crystal's structure or ground state is in some doubt; see the notes after the results.", "values": {"filled_shells": {"U 6d": {"electrons_per_atom": 1.5, "centre_eV": -4.11, "lower_mark_eV": -5.4, "upper_mark_eV": -2.7}, "U 5f": {"electrons_per_atom": 2.5, "centre_eV": -1.77, "lower_mark_eV": -3.8, "upper_mark_eV": 0.0}, "O 2p": {"electrons_per_atom": 4.5, "centre_eV": -3.03, "lower_mark_eV": -4.8, "upper_mark_eV": -1.7}, "F 2p": {"electrons_per_atom": 5.5, "centre_eV": -4.78, "lower_mark_eV": -5.8, "upper_mark_eV": -3.1}}, "shares_within_0.3_eV_of_the_valence_band_top_percent": {"U 5f": 92, "O 2p": 6, "the rest": 1}, "shares_within_0.3_eV_of_the_conduction_band_bottom_percent": {"U 5f": 91, "O 2p": 4, "U 6d": 3, "F 2p": 1, "the rest": 1}, "shares_of_the_highest_filled_state_percent": {"U 5f": 96, "O 2p": 3, "the rest": 1}, "shares_of_the_lowest_empty_state_percent": {"U 5f": 91, "O 2p": 5, "U 6d": 2, "the rest": 2}}, "structure": {"cell": {"a": 4.143, "b": 11.935, "c": 6.958}, "sites": [["U", "2a", 0, 0, 0], ["U", "4d", 0, 0.1941, 0.4978], ["O", "2b", 0.5, 0, 0.9992], ["O", "4d", 0, 0.1427, 0.1982], ["O", "4d", 0, 0.1513, 0.8199], ["O", "4e", 0.5, 0.1918, 0.5022], ["F", "2a", 0, 0, 0.5253]], "relaxed_in": "r²SCAN+U (U = 1 eV on uranium)", "starting_structure": "a calculated one, made by putting other elements into a structure from the Materials Project or the Crystallography Open Database and relaxing it with the learned potential PET-OMat"}, "ground_state": {"method": "r²SCAN+U", "program": "dft", "energy_above_hull_meV_per_atom": 0, "magnetic_order": "antiferromagnetic"}, "notes_on_the_results": {"notes": ["The remaining notes are on the crystal's structure and ground state.", "The crystal's relaxation began in space group Cmmm with 11 atoms in the primitive cell, and didn't keep that symmetry.", "The electrons with a U may settle in several states, and this is the lowest that a search found in this cell. An order of f orbitals can distort a crystal far more here than it really does."]}, "run_times": {"this_property": ["r²SCAN+U single point with density of states (22 atoms, 48 k-points, 567-point k-mesh for the density of states, spin-polarised): 2.3 min on 16 vCPUs (Intel Xeon)."]}}